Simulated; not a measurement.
{"formula": "ZnNiSnO(PO4)2", "space_group": "Pnma", "property": "Bader charges", "method": {"name": "r²SCAN+U (U = 2.4 eV on Ni), with Bader's analysis of the density", "program": "our DFT code", "known_error": "In our tests on over 100 crystals, our DFT code's and VASP's mean charges of an element differed by 0.01 e in the median, and by about 0.3 e at most, in perchlorates, where our DFT code's match a calculation with all the electrons."}, "notes": ["Sites are numbered by element in the order of the structure's list, and are given only where an element's atoms differ by 0.05 e or more.", "A Bader charge is not an oxidation state: in a salt it's usually smaller, and in an alloy it also counts how the atoms share the space.", "Our own script averages the atoms' charges, and gives any maximum of the density on a bond between two like atoms of a non-metal or metalloid to those atoms.", "The values leave out spin–orbit coupling.", "The remaining notes are on the crystal's structure and ground state.", "In our tests on oxides of divalent Mn or Ni, the gap in r²SCAN with a U was mostly too narrow, by up to 1.8 eV.", "r²SCAN+U can choose the wrong magnetic order, or give one to a crystal that really has none."], "caution": "The crystal's structure or ground state is in some doubt; see the notes after the results.", "values": {"mean_charges_e": {"Zn": 1.44, "Ni": 1.4, "Sn": 2.69, "P": 3.89, "O": -1.48}, "charges_of_unlike_sites_e": {"P1": 3.85, "P2": 3.92, "O1": -1.53, "O2": -1.28, "O3": -1.48, "O4": -1.51, "O5": -1.52, "O6": -1.49, "O7": -1.5}, "mean_basin_volumes_Å3": {"Zn": 11.6, "Ni": 9.2, "Sn": 9.9, "P": 2.8, "O": 15.1}}, "structure": {"cell": {"a": 14.498, "b": 6.316, "c": 7.518}, "sites": [["Zn", "4c", 0.1787, 0.25, 0.0331], ["Ni", "4a", 0, 0, 0], ["Sn", "4c", 0.1184, 0.25, 0.6376], ["P", "4c", 0.3083, 0.25, 0.6263], ["P", "4c", 0.4295, 0.25, 0.1457], ["O", "4c", 0.0006, 0.25, 0.5034], ["O", "4c", 0.0632, 0.25, 0.8789], ["O", "4c", 0.2342, 0.25, 0.4767], ["O", "4c", 0.2482, 0.25, 0.7987], ["O", "4c", 0.4766, 0.25, 0.3272], ["O", "8d", 0.1335, 0.5452, 0.1151], ["O", "8d", 0.1363, 0.5628, 0.6244]], "relaxed_in": "r²SCAN+U (U = 2.4 eV on Ni)", "starting_structure": "a calculated one from the Materials Project"}, "ground_state": {"method": "r²SCAN+U", "program": "our DFT code", "energy_above_hull_meV_per_atom": 68, "magnetic_order": "ferromagnetic", "kind_of_order_is_decided_in_this_method": false}, "notes_on_the_results": {"notes": ["The remaining notes are on the crystal's structure and ground state.", "The magnetic order is undecided, since the lowest states are too close to rank with confidence."]}, "run_times": {"this_property": ["Our DFT code, r²SCAN+U single point with Bader charges (56 atoms, 60 k-points, spin-polarised): 4.1 min on 16 vCPUs (Intel Xeon)."]}}